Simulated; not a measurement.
{"formula": "Al2O3", "space_group": "Cmcm", "property": "phonon spectrum", "method": {"name": "harmonic phonons by finite displacements in r²SCAN", "program": "Our DFT code for the forces and phonopy 4.13 for the interpolation, with our own scripts for the force constants and sums", "known_error": "In our tests of r²SCAN, 11 of 136 crystals with a measured structure had an imaginary mode, and in 7 crystals whose lowest mode was at 20i to 73i cm⁻¹, VASP's lay within 9 cm⁻¹ of it."}, "notes": ["The force constants are from frozen waves at 12 distinct wavevectors, on a superlattice that is at least 10 Å across.", "The LO–TO splitting is from Born charges and ε∞ found by perturbation theory in our DFT code with r²SCAN.", "The optical frequencies at Γ are without the shift of the longitudinal modes.", "The zone's boundary is listed only where a wave doubles the cell.", "The dispersion's lines are in the reciprocal axes of the conventional cell, and run from Γ up to the wave that doubles the primitive cell. A point with * is interpolated, which is least sure for the lowest branches, and can make a real mode imaginary. At ζ = 0 the longitudinal modes have their shift for that direction.", "A negative frequency is an imaginary one.", "Wavevectors q are in the reciprocal axes of the conventional cell. After ≡ comes the shortest equivalent one.", "The remaining notes are on the crystal's structure and ground state.", "The gap in r²SCAN is typically 20 to 30% too narrow, by our tests."], "caution": "Some of these results are doubtful; see the notes after them.", "values": {"has_imaginary_modes": true, "most_imaginary_frequency_cm-1": -155, "most_imaginary_at": "q = (1/2, 1/2, 0)", "highest_frequency_cm-1": 918, "optical_frequencies_at_gamma_cm-1": [86, 95, 168, 228, 242, 285, 323, 361, 362, 370, 390, 421, 437, 501, 518, 532, 538, 544, 574, 612, 616, 635, 638, 667, 720, 748, 783], "highest_longitudinal_frequency_at_gamma_cm-1": 918, "frequencies_at_zone_boundary_cm-1": {"q = (1/2, 1/2, 0)": [-155, -121, 216, 258, 307, 313, 320, 340, 381, 411, 418, 434, 482, 484, 494, 501, 507, 552, 586, 596, 624, 628, 640, 681, 684, 687, 694, 723, 723, 762], "q = (1/2, 1/2, 1/2)": [-88, -88, 218, 218, 270, 270, 352, 352, 396, 396, 419, 419, 469, 469, 512, 512, 546, 546, 580, 580, 628, 628, 649, 649, 699, 699, 718, 718, 734, 734], "q = (1, 0, 0) ≡ (0, 1, 0)": [-68, 36, 132, 175, 176, 218, 220, 260, 262, 307, 362, 370, 387, 388, 413, 429, 449, 489, 514, 520, 533, 559, 564, 571, 705, 714, 736, 771, 827, 889], "q = (0, 0, 1/2)": [-46, -46, 103, 103, 208, 208, 218, 218, 349, 349, 387, 387, 397, 397, 484, 484, 512, 512, 539, 539, 560, 560, 605, 605, 670, 670, 740, 740, 791, 791], "q = (1, 0, 1/2) ≡ (0, 1, 1/2)": [52, 52, 165, 165, 238, 238, 248, 248, 299, 299, 341, 341, 394, 394, 443, 443, 452, 452, 515, 515, 539, 539, 556, 556, 695, 695, 779, 779, 848, 848]}, "dispersion_cm-1": {"(ζ, 0, 0)": {"ζ = 0": [0, 0, 0, 86, 95, 168, 242, 261, 285, 323, 361, 362, 369, 390, 421, 437, 501, 532, 538, 543, 574, 612, 616, 635, 638, 667, 720, 748, 783, 907], "ζ = 1/2": [-151, -127, 216, 259, 307, 313, 329, 335, 385, 413, 419, 447, 450, 467, 496, 501, 528, 553, 583, 618, 620, 627, 643, 663, 688, 693, 698, 705, 725, 767], "ζ = 1": [-68, 36, 132, 175, 176, 218, 220, 260, 262, 307, 362, 370, 387, 388, 413, 429, 449, 489, 514, 520, 533, 559, 564, 571, 705, 714, 736, 771, 827, 889]}, "(0, ζ, 0)": {"ζ = 0": [0, 0, 0, 86, 95, 168, 228, 242, 285, 323, 361, 362, 369, 397, 421, 501, 518, 532, 538, 544, 574, 590, 616, 635, 638, 646, 720, 746, 748, 918], "ζ = 1/2": [-53, 35, 119, 131, 173, 206, 212, 242, 263, 288, 341, 363, 374, 396, 443, 476, 497, 511, 515, 534, 544, 560, 588, 594, 678, 690, 737, 751, 793, 907], "ζ = 1": [-68, 36, 132, 175, 176, 218, 220, 260, 262, 307, 362, 370, 387, 388, 413, 429, 449, 489, 514, 520, 533, 559, 564, 571, 705, 714, 736, 771, 827, 889]}, "(0, 0, ζ)": {"ζ = 0": [0, 0, 0, 86, 168, 228, 233, 242, 323, 359, 361, 369, 390, 421, 437, 501, 518, 532, 532, 538, 544, 612, 616, 635, 636, 667, 720, 748, 783, 803], "ζ = 1/4*": [-40, 47, 50, 91, 185, 213, 222, 244, 328, 369, 376, 378, 378, 414, 448, 505, 513, 517, 538, 542, 557, 587, 589, 632, 658, 668, 728, 746, 785, 800], "ζ = 5/12*": [-50, -34, 86, 113, 201, 207, 214, 230, 340, 358, 384, 386, 390, 403, 470, 498, 510, 514, 539, 540, 557, 568, 594, 615, 668, 670, 737, 743, 788, 794], "ζ = 1/2": [-46, -46, 103, 103, 208, 208, 218, 218, 349, 349, 387, 387, 397, 397, 484, 484, 512, 512, 539, 539, 560, 560, 605, 605, 670, 670, 740, 740, 791, 791]}}, "density_of_states": {"bin_width_cm-1": 50, "percent_of_modes": [1, 2, 2, 2, 7, 6, 5, 9, 8, 8, 10, 9, 7, 7, 7, 3, 2, 1, 0], "percent_imaginary": 3.6}, "mean_frequency_cm-1": null, "zero_point_energy_meV_per_atom": null, "vibrational_entropy_J_per_K_mol_atoms": null, "isochoric_heat_capacity_J_per_K_mol_atoms": null}, "measured": ["Measured on Al2O3 (corundum, R-3c): highest zone-centre phonon 751 cm⁻¹ (ceramic, Raman backscattering)."], "structure": {"cell": {"a": 2.648, "b": 8.848, "c": 6.977}, "sites": [["Al", "4a", 0, 0, 0], ["Al", "4c", 0, 0.2456, 0.25], ["O", "4c", 0, 0.893, 0.25], ["O", "8f", 0, 0.3656, 0.5782]], "relaxed_in": "r²SCAN", "starting_structure": "a calculated one from the Open Quantum Materials Database"}, "ground_state": {"method": "r²SCAN", "program": "our DFT code", "energy_above_hull_meV_per_atom": 294, "magnetic_order": "none"}, "notes_on_the_results": {"notes": ["There are imaginary modes at 9 of the 12 wavevectors that were calculated. The lowest calculated mode is 155i cm⁻¹ at q = (1/2, 1/2, 0). It has 90% of its kinetic energy on Al and 10% on O, and moves the atoms mostly along c. Al moves furthest. So the crystal would distort at 0 K, unless zero-point motion prevents it. Heat can make such a structure stable, which harmonic phonons can't show.", "The sums over the modes don't count as values, since they need every mode to be real. With every imaginary mode, which is 3.6% of all, taken as a real one of the same size, the sums over the zone give a mean frequency of 467 cm⁻¹, a zero-point energy of 86.8 meV per atom, and at 298 K an entropy of 13.2 and a heat capacity of 16.4 J/(K·mol of atoms).", "The remaining notes are on the crystal's structure and ground state.", "The crystal lies 294 meV per atom above another structure of this formula, a measured one (COD 2300448) in space group R-3c."]}, "run_times": {"this_property": ["Our DFT code, r²SCAN single point, 47 runs: from 9 s (10 atoms, 160 k-points) to 37 s (20 atoms, 80 k-points) on 4 vCPUs, summing to 18 min.", "Our DFT code, r²SCAN single point, 49 runs (40 atoms, 40 k-points): 11 to 21 s each on 16 vCPUs (AMD EPYC), summing to 13 min.", "Our DFT code, r²SCAN DFPT permittivity and Born charges with their ground state (10 atoms, 120 k-points, further k-points of its own for the field's response): 6 s on 4 vCPUs (Intel Xeon 6975P-C).", "phonopy, phonon spectrum and thermal properties from given force constants (10 atoms): 5 s on 4 vCPUs (AMD EPYC).", "phonopy, phonon density of states from given force constants (10 atoms): 3 s on 4 vCPUs (AMD EPYC).", "phonopy, phonon dispersion from given force constants (10 atoms): 2 s on 4 vCPUs (AMD EPYC).", "Together these used 4.8 vCPU-hours."]}}